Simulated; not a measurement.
{"formula": "Hf3Fe8Ge", "space_group": "R3m", "property": "electric field gradients and quadrupole couplings", "method": {"name": "r²SCAN", "program": "dft", "known_error": "In our tests on 74 crystals, none a known magnet or with a U, 83 quadrupole couplings lay typically 10% from the measured ones, but small ones can be far off, and in four salts with nearly degenerate d orbitals Fe's Mössbauer splittings were mostly 1.6 to 3 times too large."}, "notes": ["The gradients are for atoms at rest. Vzz is the tensor's principal value of largest size. A coupling is the size of eQVzz/h, for the isotope's tabulated quadrupole moment Q (Stone, IAEA, INDC(NDS)-0833, 2021). A site's number counts its element's sites in the structure's order.", "Spin–orbit coupling is left out, which can move the gradients at and beside Hf. In our tests it moved some heavy elements' by next to nothing, and Bi's in Bi₂Se₃ by over half.", "The gradients are those of the magnetic state, whose order, uneven filling of the orbitals or slight distortion can give a site a gradient or an asymmetry that the structure's symmetry forbids. Where it makes a site's atoms differ, the largest is given. An NQR line leaves out the hyperfine field of that order, which would split it.", "The remaining notes are on the crystal's structure and ground state.", "r²SCAN puts the magnetic metals Cr, Fe and Co too low in energy beside many of their compounds, so one that has been made can seem unstable, most of all where that element is among its competing phases.", "r²SCAN can give a metal moments that are too large, or that the real one lacks, and can choose the wrong order."], "caution": "Some of these results are doubtful; see the notes after them.", "values": {"sites": {"Hf1": {"Vzz_1e21_V_per_m2": -5.04, "asymmetry": 0.0, "isotope": "177Hf", "quadrupole_coupling_size_MHz": 411, "highest_NQR_line_MHz": 88.1}, "Hf2": {"Vzz_1e21_V_per_m2": -0.89, "asymmetry": 0.0, "isotope": "177Hf", "quadrupole_coupling_size_MHz": 72.3, "highest_NQR_line_MHz": 15.5}, "Hf3": {"Vzz_1e21_V_per_m2": 7.92, "asymmetry": 0.0, "isotope": "177Hf", "quadrupole_coupling_size_MHz": 645, "highest_NQR_line_MHz": 138}, "Fe1": {"Vzz_1e21_V_per_m2": -8.23, "asymmetry": 0.0}, "Fe2": {"Vzz_1e21_V_per_m2": -6.15, "asymmetry": 0.0}, "Fe3": {"Vzz_1e21_V_per_m2": -6.97, "asymmetry": 0.32}, "Fe4": {"Vzz_1e21_V_per_m2": -7.69, "asymmetry": 0.37}, "Ge": {"Vzz_1e21_V_per_m2": -1.04, "asymmetry": 0.0, "Vzz_axis": "along c (towards a neighbouring Hf)", "isotope": "73Ge", "quadrupole_coupling_size_MHz": 4.95, "highest_NQR_line_MHz": 0.824}}}, "structure": {"cell": {"a": 4.928, "c": 24.026}, "sites": [["Hf", "3a", 0, 0, 0], ["Hf", "3a", 0, 0, 0.1273], ["Hf", "3a", 0, 0, 0.5065], ["Fe", "3a", 0, 0, 0.3145], ["Fe", "3a", 0, 0, 0.8149], ["Fe", "9b", 0.1664, 0.8336, 0.398], ["Fe", "9b", 0.1675, 0.8325, 0.8983], ["Ge", "3a", 0, 0, 0.6306]], "relaxed_in": "r²SCAN", "starting_structure": "a calculated one from the Alexandria database"}, "ground_state": {"method": "r²SCAN", "program": "dft", "energy_above_hull_meV_per_atom": 91, "magnetic_order": "ferrimagnetic"}, "notes_on_the_results": {"notes": ["At Ge, a coarser mesh of k-points changes the gradient by 6%.", "By Löwdin's projections, Ge's p orbital along the axis of Vzz holds 1.10 electrons, and the two across it 1.08 each on average. These counts move charge from anions to cations, so they compare only between sites with like neighbours, and to about 0.03 electron. In our tests an imbalance of under 0.2 electron followed the gradient poorly.", "At Hf1, Hf2, Hf3, Fe1, Fe2, Fe3 and Fe4, a coarser mesh of k-points may change the gradient by up to a quarter, or by 0.04 × 10²¹ V/m² where it is small."]}, "run_times": {"this_property": ["r²SCAN single point with electric field gradients, 2 runs (12 atoms, spin-polarised): 57 s (500 k-points) and 1.9 min (1,323 k-points) on 16 vCPUs (AMD EPYC).", "r²SCAN single point (12 atoms, 512 k-points, spin-polarised): 78 s on 16 vCPUs (AMD EPYC).", "Together these used 66 vCPU-minutes."]}}